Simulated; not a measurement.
{"formula": "Fe3Ni6Rh", "space_group": "P2_1/m", "property": "electric field gradients and quadrupole couplings", "method": {"name": "r²SCAN", "program": "our DFT code", "known_error": "In our tests on 74 crystals, none a known magnet or with a U, 83 quadrupole couplings lay typically 10% from the measured ones, but small ones can be far off, and in four salts with nearly degenerate d orbitals Fe's Mössbauer splittings were mostly 1.6 to 3 times too large."}, "notes": ["The gradients are for atoms at rest. Vzz is the tensor's principal value of largest size. A coupling is the size of eQVzz/h, for the isotope's tabulated quadrupole moment Q (Stone, IAEA, INDC(NDS)-0833, 2021). A site's number counts its element's sites in the structure's order.", "The gradients are those of the magnetic state, whose order, uneven filling of the orbitals or slight distortion can give a site a gradient or an asymmetry that the structure's symmetry forbids. Where it makes a site's atoms differ, the largest is given. An NQR line leaves out the hyperfine field of that order, which would split it.", "The remaining notes are on the crystal's structure and ground state.", "r²SCAN puts the magnetic metals Cr, Fe and Co too low in energy beside many of their compounds, so one that has been made can seem unstable, most of all where that element is among its competing phases.", "r²SCAN can give a metal moments that are too large, or that the real one lacks, and can choose the wrong order."], "caution": "Some of these results are doubtful; see the notes after them.", "structure": {"cell": {"a": 6.703, "b": 4.099, "c": 8.745, "beta": 109.2}, "sites": [["Fe", "2e", 0.0905, 0.25, 0.2284], ["Fe", "2e", 0.2986, 0.25, 0.0305], ["Fe", "2e", 0.6936, 0.25, 0.6332], ["Ni", "2e", 0.1077, 0.25, 0.741], ["Ni", "2e", 0.3085, 0.25, 0.5368], ["Ni", "2e", 0.4929, 0.25, 0.3271], ["Ni", "2e", 0.4993, 0.25, 0.8317], ["Ni", "2e", 0.6916, 0.25, 0.1298], ["Ni", "2e", 0.8952, 0.25, 0.9333], ["Rh", "2e", 0.8932, 0.25, 0.4297]], "relaxed_in": "r²SCAN", "starting_structure": "a calculated one from the Alexandria database"}, "values": {"sites": {"Fe1": {"Vzz_1e21_V_per_m2": -0.99, "asymmetry": 0.39}, "Fe2": {"Vzz_1e21_V_per_m2": -0.27, "asymmetry": 0.29}, "Fe3": {"Vzz_1e21_V_per_m2": 2.33, "asymmetry": 0.2}, "Ni1": {"Vzz_1e21_V_per_m2": 0.83, "asymmetry": 0.16, "Vzz_axis": "towards a neighbouring Ni", "isotope": "61Ni", "quadrupole_coupling_size_MHz": 3.25, "highest_NQR_line_MHz": 1.63}, "Ni2": {"Vzz_1e21_V_per_m2": -1.29, "asymmetry": 0.84, "Vzz_axis": "along its bonds to Fe and Rh", "isotope": "61Ni", "quadrupole_coupling_size_MHz": 5.04, "highest_NQR_line_MHz": 2.8}, "Ni3": {"Vzz_1e21_V_per_m2": -0.9, "asymmetry": 0.41, "Vzz_axis": "at 68° to its shortest bond (to Fe)", "isotope": "61Ni", "quadrupole_coupling_size_MHz": 3.54, "highest_NQR_line_MHz": 1.82}, "Ni4": {"Vzz_1e21_V_per_m2": -0.5, "asymmetry": 0.49, "Vzz_axis": "towards a neighbouring Ni", "isotope": "61Ni", "quadrupole_coupling_size_MHz": 1.97, "highest_NQR_line_MHz": 1.02}, "Ni5": {"Vzz_1e21_V_per_m2": 1.0, "asymmetry": 0.44, "Vzz_axis": "at 29° to its shortest bond (to Fe)", "isotope": "61Ni", "quadrupole_coupling_size_MHz": 3.93, "highest_NQR_line_MHz": 2.03}, "Ni6": {"Vzz_1e21_V_per_m2": 3.38, "asymmetry": 0.04, "Vzz_axis": "towards a neighbouring Ni", "isotope": "61Ni", "quadrupole_coupling_size_MHz": 13.2, "highest_NQR_line_MHz": 6.62}, "Rh": {"Vzz_1e21_V_per_m2": -1.71, "asymmetry": 0.39}}}, "ground_state": {"method": "r²SCAN", "program": "our DFT code", "energy_above_hull_meV_per_atom": 78, "magnetic_order": "ferromagnetic"}, "notes_on_the_results": {"notes": ["At Ni4, a coarser mesh of k-points changes the gradient by 6%.", "By Löwdin's projections, Ni2's d orbitals hold 8.78 electrons, and dxy + dx²−y² − (dxz + dyz)/2 − dz² is −0.04, with z along the axis of Vzz; Ni5's d orbitals hold 8.79 electrons, and dxy + dx²−y² − (dxz + dyz)/2 − dz² is 0.00, with z along the axis of Vzz; Ni6's d orbitals hold 8.81 electrons, and dxy + dx²−y² − (dxz + dyz)/2 − dz² is +0.09, with z along the axis of Vzz. These counts move charge from anions to cations, so they compare only between sites with like neighbours, and to about 0.03 electron. A positive imbalance makes Vzz more positive, but uneven p orbitals, which aren't counted, often outweigh it.", "The gradient at Ni1, Ni2, Ni3, Ni4, Ni5 and Ni6 is less sure than the known error says. In our repeats of gradients over 0.3 × 10²¹ V/m² that passed our other checks, our DFT code's and VASP's sizes differed by over a quarter at 17 of 48 sites of Ni and 12 of 44 of Ir, against 4% of all others.", "At Fe1, Fe2, Fe3 and Rh, a coarser mesh of k-points may change the gradient by up to a quarter, or by 0.04 × 10²¹ V/m² where it is small.", "Where the asymmetry is near 1, Vzz's sign and axis say little.", "The remaining notes are on the crystal's structure and ground state.", "The ground state leaves out spin–orbit coupling, which is strong on Rh, and can change or remove the moments, and with them the order and any gap."]}, "run_times": {"this_property": ["Our DFT code, r²SCAN single point with electric field gradients, 2 runs (20 atoms, spin-polarised): 3.8 min (384 k-points) and 10 min (880 k-points) on 16 vCPUs (Intel Xeon).", "Our DFT code, r²SCAN single point (20 atoms, 384 k-points, spin-polarised): 8.2 min on 16 vCPUs (Intel Xeon).", "Together these used 5.9 vCPU-hours."]}}